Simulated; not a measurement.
{"property": "core-level binding energies and their shifts (XPS)", "surface": "bare Si(100), with buckled dimers (p(2×2))", "species": "Al(NMe2)3 (tris(dimethylamido)aluminium), adsorbed whole. 2 of its N are each bonded to 1 Si of the surface; its Al is bonded to 1 Si of the surface.", "structure_from": "r²SCAN+rVV10 in our DFT code relaxed it, after a search with a learned potential. It's the lowest structure found in which the adsorbate stays whole, and its reactions, which may lead lower, weren't searched for. In that functional it lies at -3.94 eV from the clean slab and the free adsorbate.", "series": ["Core levels after adsorption of compounds of Al on bare Si(100), with buckled dimers (p(2×2)), changing the ligands", "Core levels after adsorption of Al(NMe2)3 on Si(100), changing how the surface is ended"], "slab": "The slab was cut from the bulk crystal, with 7 atomic layers and an H-capped back. The lowest 2 layers and their H are held. Here its cell has 56 Si, 34 H, Al, 6 C and 3 N in all, on 1.18 nm², which makes 0.85 of the added species per nm². The p(2×2) buckling stands in for the real face's closely related c(4×2).", "definition": "A binding energy is the energy that takes one electron out of that atom's core shell, with the other electrons relaxed and the nuclei held, as in the main line of an X-ray photoelectron spectrum (XPS). It counts from the clean face's vacuum level, with the substrate's own lines held where they are on the clean face, as spectra are aligned in practice. A measured spectrum counts from the sample's Fermi level, and so lies several eV lower, so it's the distances between the lines here, the substrate's included, that compare with one. A shift is this line less the other, so that a positive one is a higher binding energy. Its initial-state part is the change in the depth of the shell's Kohn–Sham level without a hole, and its final-state part is the rest, which is negative where the hole is better screened. Satellites, multiplets and vibrations are left out.", "method": "Plane-wave PAW DFT in VASP 6.6.1, in r²SCAN, HSE06 and PBEsol, all on that one structure, with a cutoff of 450 eV, real-space projectors, Gaussian smearing of 0.05 eV, a shifted 2×2 mesh, and the Coulomb kernel cut off across the vacuum. The PAW files are Si_GW, H, Al_GW, C and N_GW. Each energy is the difference of two self-consistent total energies, with and without the hole (ΔSCF). The hole is spherical and has no spin, and the rest of the core is frozen. The runs have no spin. The electron leaves the slab. Our own classical correction turns the thin slab, with a hole in every cell, into a thick solid with one hole. It treats the hole as a charge in a layered dielectric (after Komsa and Pasquarello, Phys. Rev. Lett. 110, 095505, 2013), whose permittivity is the slab's own answer to a field in r²SCAN. With a hole the bands' fillings are held, with few or no empty bands, so VASP's warnings of too few bands and of their order are expected. The energy is minimised until a step gains under 3 meV, or for at most 16 steps (twice, if those still gain over 30), in PBEsol from the ground state's orbitals, and then in each other functional from the last one's. That aims at the state which grows out of the ground state, though where the hole pulls an empty level down, electrons can drift into it. HSE06 took one point of that mesh, plus r²SCAN's change from there to the whole mesh. Charges are Bader's, from critic2, and count the hole's own. They're only a rough guide to a shift, since a hole makes its atom's basin swell, and the border between two atoms of one element moves easily. So a species' gain of Bader electrons overstates what the hole draws from the slab, most of all where its atom is bonded to the surface. A bond here is a distance within about 0.4 Å of the sum of two covalent radii.", "scale": "The calculation gives only differences, so each functional is made to match one measured line of each element, which no shift depends on: Al 2p3/2 at 72.7 eV from the Fermi level in aluminium (as given by Preobrajenski et al., 2021), with HSE06 made to match r²SCAN on AlCl3 gas instead; N 1s at 405.52 eV in NH3 gas (as given by Jana and Herbert, 2023); C 1s at 290.84 eV in CH4 gas (as given by Wang and Chong, 2025); Si 2p3/2 at 107.1 eV in SiH4 gas (our estimate from the 107.3 eV that Ozaki et al., 2016 give for Si 2p, which we take for the doublet's centre). ", "known_errors": "Our lab check was on bare and ended faces of Si, Ge, diamond and SiC, small organic molecules on Si and Ge, and bare III–V faces. r²SCAN missed 31 measured shifts between two lines of one element in one sample by 0.12 eV on average, or 25% of their mean size (HSE06 by 0.12 eV and PBEsol by 0.14 eV), and by 0.6 at most, and had the right sign in 24 of the 25 of 0.2 eV or more. It missed 6 distances between lines of unlike elements by 0.17 eV on average, or 0.06% (HSE06 by 0.16 eV and PBEsol by 0.24 eV), and by 0.3 at most. In a change of those from one species or surface to another it missed by 0.23 eV, or 25% of the changes' mean size. That met our own marks. It had no case like this one, with such a species on this sort of substrate, so these values' errors may be larger. The scale of Al is set in a metallic crystal, and carries over to other materials less well. On such scales r²SCAN's binding energies of gases were off from measurements by -0.1 to +0.1 eV for Sn, -1.2 to -0.3 eV for Ti, -1.1 to -0.3 eV for Cr, +0.3 to +0.4 eV for Fe and +0.2 to +0.9 eV for Co (at most 0.3%), and no other element was tested. A distance between such a line and another element's has that error too, and shifts between like compounds should be surer. On the molecules by which we chose the PAW files, r²SCAN's shifts differed on average from those of all-electron PySCF, whose whole core relaxes, by 0.15 eV for Al (6%; 6 molecules; 0.09 eV in the final-state part alone), 0.04 eV for N (1%; 8 molecules; 0.02 eV in the final-state part alone), 0.05 eV for C (1%; 10 molecules; 0.03 eV in the final-state part alone) and 0.18 eV for Si (7%; 6 molecules; 0.11 eV in the final-state part alone). In tests on a few insulators and semiconductors, a line moved by 0.03 eV on average and 0.16 at most with the holes twice as far apart, at the same coverage (21 holes, in PBEsol); by 0.03 eV on average and 0.10 at most with a thicker slab (9 holes, in PBEsol); by 0.01 eV on average and 0.08 at most with a finer k-mesh (15 holes, in PBEsol); by 0.03 eV on average and 0.13 at most with a cutoff of 600 eV and exact projectors (9 holes, in r²SCAN). No shift of a surface species from a free molecule was checked against measurements, and such a one also has the error of the face's vacuum level. The lines are for this coverage, and include the field of the species in the other cells. In three PBEsol tests outside metals, a quarter of the coverage moved a line by 0.14 to 0.37 eV, or 14 to 27% of the species' change to the vacuum level. A line also depends on its structure: bonds 0.02 Å shorter moved one molecule's Hf 4f by 0.22 eV.", "substrate": {"about": "Its own lines are of a hole on one atom near the clean slab's middle, which is only 4 Å under its outermost atoms, moved by their initial-state shifts to the mean of that element's atoms there.", "binding_energy_eV": {"Si 2p3/2": {"r²SCAN": 104.24, "HSE06": 104.29, "PBEsol": 104.34}}, "standard_deviation_of_those_atoms'_levels_in_r²SCAN_eV": {"Si": 0.17}, "electronic_permittivity_in_the_slab's_middle_in_r²SCAN": 12.5, "change_of_the_vacuum_level_from_the_clean_face's_in_r²SCAN_eV": -1.33}, "lines": [{"line": "Al 2p3/2", "atom": "Al1", "which_is": "Al in Al(NMe2)3, bonded to 3 N, and to Si of the surface", "atoms_like_it_with_itself": 1, "bond_lengths_ang": {"N": [1.8, 2.06, 2.08], "surface Si": [2.43]}, "height_over_the_clean_face's_outermost_heavy_atom_ang": 1.7, "binding_energy_eV": {"r²SCAN": 79.07, "HSE06": 79.04, "PBEsol": 78.85}, "shifts": [{"from": "free Al(NMe2)3's Al bonded to 3 N", "eV": {"r²SCAN": 0.4, "HSE06": 0.36, "PBEsol": 0.3}, "initial-state_part_in_r²SCAN_eV": 2.58, "final-state_part_in_r²SCAN_eV": -2.18}], "in_r²SCAN": {"bader_charge_without_and_with_the_hole_e": [2.26, 1.71], "species'_gain_of_bader_electrons_with_the_hole": 1.1, "correction_for_the_hole's_images_already_included_eV": 2.8}}, {"line": "N 1s", "atom": "N2", "which_is": "N in Al(NMe2)3, bonded to 2 C and Al, and to Si of the surface", "atoms_like_it_with_itself": 2, "bond_lengths_ang": {"C": [1.48, 1.49], "Al": [2.08], "surface Si": [1.9]}, "height_over_the_clean_face's_outermost_heavy_atom_ang": 1.5, "binding_energy_eV": {"r²SCAN": 404.67, "HSE06": 404.68, "PBEsol": 404.7}, "shifts": [{"from": "free Al(NMe2)3's N bonded to 2 C and Al", "eV": {"r²SCAN": 1.24, "HSE06": 1.23, "PBEsol": 1.1}, "initial-state_part_in_r²SCAN_eV": 3.33, "final-state_part_in_r²SCAN_eV": -2.09}], "in_r²SCAN": {"bader_charge_without_and_with_the_hole_e": [-1.58, -1.38], "species'_gain_of_bader_electrons_with_the_hole": 0.25, "correction_for_the_hole's_images_already_included_eV": 2.77}}, {"line": "C 1s", "atom": "C3", "which_is": "C in Al(NMe2)3, bonded to 3 H and N", "atoms_like_it_with_itself": 6, "bond_lengths_ang": {"H": [1.09, 1.09, 1.1], "N": [1.48]}, "height_over_the_clean_face's_outermost_heavy_atom_ang": 2.0, "binding_energy_eV": {"r²SCAN": 290.86, "HSE06": 290.86, "PBEsol": 290.75}, "shifts": [{"from": "free Al(NMe2)3's C bonded to 3 H and N", "eV": {"r²SCAN": -0.19, "HSE06": -0.2, "PBEsol": -0.29}, "initial-state_part_in_r²SCAN_eV": 1.68, "final-state_part_in_r²SCAN_eV": -1.87}], "in_r²SCAN": {"bader_charge_without_and_with_the_hole_e": [0.24, -0.81], "species'_gain_of_bader_electrons_with_the_hole": 0.22, "range_of_the_like_atoms'_initial-state_shifts_from_this_one_eV": [-0.37, 0.22], "correction_for_the_hole's_images_already_included_eV": 2.82}}, {"line": "N 1s", "atom": "N4", "which_is": "N in Al(NMe2)3, bonded to 2 C and Al", "atoms_like_it_with_itself": 1, "bond_lengths_ang": {"C": [1.44, 1.45], "Al": [1.8]}, "height_over_the_clean_face's_outermost_heavy_atom_ang": 3.5, "binding_energy_eV": {"r²SCAN": 403.35, "HSE06": 403.35, "PBEsol": 403.43}, "shifts": [{"from": "free Al(NMe2)3's N bonded to 2 C and Al", "eV": {"r²SCAN": -0.08, "HSE06": -0.1, "PBEsol": -0.16}, "initial-state_part_in_r²SCAN_eV": 1.17, "final-state_part_in_r²SCAN_eV": -1.25}], "in_r²SCAN": {"bader_charge_without_and_with_the_hole_e": [-1.52, -1.31], "species'_gain_of_bader_electrons_with_the_hole": 0.28, "correction_for_the_hole's_images_already_included_eV": 3.21}}, {"line": "Si 2p3/2", "atom": "Si5", "which_is": "surface Si bonded to 3 Si, and to N of the species", "atoms_like_it_with_itself": 2, "bond_lengths_ang": {"Si": [2.36, 2.39, 2.41], "species N": [1.89]}, "height_over_the_clean_face's_outermost_heavy_atom_ang": -0.3, "binding_energy_eV": {"r²SCAN": 104.83, "HSE06": 104.9, "PBEsol": 104.87}, "shifts": [{"from": "the substrate's own line", "eV": {"r²SCAN": 0.59, "HSE06": 0.61, "PBEsol": 0.53}, "initial-state_part_in_r²SCAN_eV": 0.47, "final-state_part_in_r²SCAN_eV": 0.12}], "in_r²SCAN": {"bader_charge_without_and_with_the_hole_e": [0.42, -0.48], "range_of_the_like_atoms'_initial-state_shifts_from_this_one_eV": [0.0, 0.08], "correction_for_the_hole's_images_already_included_eV": 2.52}}, {"line": "Si 2p3/2", "atom": "Si6", "which_is": "surface Si bonded to 3 Si, and to Al of the species", "atoms_like_it_with_itself": 1, "bond_lengths_ang": {"Si": [2.33, 2.34, 2.4], "species Al": [2.43]}, "height_over_the_clean_face's_outermost_heavy_atom_ang": -0.3, "binding_energy_eV": {"r²SCAN": 103.98, "HSE06": 104.05, "PBEsol": 104.11}, "shifts": [{"from": "the substrate's own line", "eV": {"r²SCAN": -0.27, "HSE06": -0.24, "PBEsol": -0.23}, "initial-state_part_in_r²SCAN_eV": -0.32, "final-state_part_in_r²SCAN_eV": 0.05}], "in_r²SCAN": {"bader_charge_without_and_with_the_hole_e": [-0.56, -1.61], "correction_for_the_hole's_images_already_included_eV": 2.53}}], "agreement_of_the_functionals": {"shifts_whose_sign_they_agree_on": 5, "shifts_whose_sign_they_disagree_on": 0, "other_shifts_within_0.1_eV_of_zero_in_one_or_more": 1, "their_mean_span": "0.09 eV, or 19% of the shifts' mean size"}, "clean_face's_top_atoms'_binding_energies_in_r²SCAN_eV": ["Si bonded to 3 Si, 0.0 Å deep: 103.74", "Si bonded to 4 Si, 1.5 Å deep: 104.27", "Si bonded to 3 Si, 0.7 Å deep: 104.46"], "structure": {"about": "In Å, with z along the outward normal. The atoms with lines are numbered, and the rest of the species and the slab's nearest atoms follow.", "cell_ang": [[10.872, 0.0, 0.0], [0.0, 10.872, 0.0], [0.0, 0.0, 25.0]], "atoms": ["Al1 0.00 0.00 0.00", "N2 -0.81 1.89 -0.25", "C3 -2.14 2.34 0.23", "N4 0.51 -0.10 1.72", "Si5 -1.63 -1.93 -2.07", "Si6 1.20 0.39 -2.08", "C 0.21 2.73 0.45", "H 0.05 3.78 0.21", "H 0.13 2.58 1.53", "H 1.21 2.46 0.13", "H -2.19 2.24 1.32", "H -2.93 1.72 -0.22", "H -2.31 3.39 -0.04", "C 1.90 -0.22 2.11", "C -0.34 0.17 2.85", "H 2.06 -1.05 2.82", "H 2.28 0.69 2.59", "H 2.53 -0.42 1.23", "H -0.06 1.10 3.37", "H -1.39 0.27 2.54", "H -0.30 -0.63 3.60", "C 0.28 -2.79 -0.23", "N -0.86 -1.84 -0.35", "C -1.84 -2.19 0.72", "H 1.03 -2.58 -1.00", "H -0.08 -3.81 -0.37", "H 0.74 -2.69 0.75", "H -2.68 -1.50 0.69", "H -1.34 -2.13 1.69", "H -2.21 -3.21 0.57", "Si -0.53 2.05 -2.12", "Si 0.20 -1.25 -3.40", "Si 2.97 1.40 -3.22", "Si -3.40 -0.34 -1.80", "Si -2.49 -3.95 -3.07", "Si 2.13 -5.86 -1.76", "Si -2.40 1.22 -3.28", "Si 0.41 4.02 -3.11", "Si 3.03 -4.20 -3.20", "Si -3.72 -2.72 -4.67", "Si -1.10 0.04 -4.83", "Si -4.21 -4.94 -1.73", "Si 1.62 2.73 -4.68", "Si 1.66 -2.74 -4.50", "Si -4.99 -1.34 -3.21"]}, "run_times": ["the ground state of a slab in VASP, in PBEsol and then r²SCAN, with its answer to a field (100 atoms): 478 s on 16 vCPUs (AMD EPYC).", "the ground state of a slab in VASP, in PBEsol and then r²SCAN and then HSE06 (100 atoms): 642 s on 16 vCPUs (AMD EPYC).", "a core hole of a slab in VASP, in PBEsol and then r²SCAN, 6 runs (100 atoms): 197 to 452 s each on 16 vCPUs (AMD EPYC, Intel Xeon).", "a core hole of a slab in VASP, in PBEsol and then r²SCAN and then HSE06, 6 runs (100 atoms): 375 to 632 s each on 16 vCPUs (AMD EPYC, Intel Xeon)."]}